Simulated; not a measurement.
{"formula": "LaCe2CuN4", "space_group": "Cmcm", "property": "orbital make-up of the electronic states", "method": {"name": "r²SCAN, with Löwdin's projections of the states", "program": "our DFT code", "known_error": "In our tests on 61 crystals, our DFT code and VASP agreed within 0.05 eV on a centre and 1 point on a share nine times in ten, but another choice of orbitals often changes a share by 10 to 60% of itself, and typically moves a centre by 0.1 eV, or by 0.3 for an early metal's d and 0.7 for a metal's p."}, "notes": ["Our DFT code projects the states on free atoms' orbitals, made orthogonal by Löwdin's method, and our own script averages over energy, so counts and shares are approximate.", "A shell's centre is the mean energy of the middle 80% of its filled states, over all its element's atoms, and its marks are the means around their 10% and 90% points. Its count includes its share of the bonds, so a formally empty shell has one too.", "What a shell has below the lowest energy that is counted, as in the 2s bands of N, O and F, is left out, so its count can be short.", "Energies are from the valence-band top, and states are counted down to −12 eV. A shell may have gaps between its marks, so its centre is a mean and needn't be a level. Weight in a distant band can pull a mark far out, and the centre too.", "The shares of the highest filled and the lowest empty state are means over any states that are degenerate with them. Those within 0.3 eV can differ, since a flatter band nearby can outweigh that state.", "The rest of the states lies in shells that aren't named, such as most elements' outer s, or in no orbital, as between the atoms. Most metals' empty p shells aren't projected on, so their neighbours' counts and shares take in part of that weight.", "The d shells of La and Ce are wide enough to take in part of the neighbours' states, so their weight in the filled states can be too high.", "The f shell of La is empty in the free atom, so its count is mixed in from other states, and its weight in the filled states depends much on the projection.", "These states are calculated without spin–orbit coupling, which would split Ce 4f.", "The remaining notes are on the crystal's structure and ground state.", "The gap in r²SCAN is typically 20 to 30% too narrow, by our tests."], "structure": {"cell": {"a": 3.552, "b": 11.579, "c": 11.674}, "sites": [["La", "4c", 0, 0.102, 0.25], ["Ce", "8f", 0, 0.3682, 0.0573], ["Cu", "4c", 0, 0.8371, 0.25], ["N", "4a", 0, 0, 0], ["N", "4c", 0, 0.4464, 0.25], ["N", "8f", 0, 0.2645, 0.6129]], "relaxed_in": "r²SCAN", "starting_structure": "a calculated one from the Alexandria database"}, "values": {"filled_shells": {"La 5d": {"electrons_per_atom": 1.4, "centre_eV": -2.09, "lower_mark_eV": -4.7, "upper_mark_eV": -0.6}, "La 4f": {"electrons_per_atom": 0.2, "centre_eV": -1.34, "lower_mark_eV": -3.5, "upper_mark_eV": -0.2}, "Ce 5d": {"electrons_per_atom": 1.8, "centre_eV": -2.34, "lower_mark_eV": -5.1, "upper_mark_eV": -0.7}, "Ce 4f": {"electrons_per_atom": 1.0, "centre_eV": -0.93, "lower_mark_eV": -2.8, "upper_mark_eV": -0.2}, "Cu 3d": {"electrons_per_atom": 9.5, "centre_eV": -2.22, "lower_mark_eV": -3.5, "upper_mark_eV": -0.4}, "N 2p": {"electrons_per_atom": 3.9, "centre_eV": -1.93, "lower_mark_eV": -3.7, "upper_mark_eV": -0.4}}, "shares_within_0.3_eV_of_the_valence_band_top_percent": {"N 2p": 45, "Cu 3d": 27, "Ce 4f": 16, "Ce 5d": 4, "La 5d": 2, "La 4f": 1, "the rest": 4}, "shares_within_0.3_eV_of_the_conduction_band_bottom_percent": {"Ce 4f": 90, "Ce 5d": 6, "La 5d": 1, "N 2p": 1, "Cu 3d": 1, "the rest": 1}, "shares_of_the_highest_filled_state_percent": {"N 2p": 38, "Ce 4f": 33, "Cu 3d": 23, "La 4f": 1, "Ce 5d": 1, "the rest": 3}, "shares_of_the_lowest_empty_state_percent": {"Ce 4f": 60, "Ce 5d": 24, "La 5d": 6, "Cu 3d": 4, "N 2p": 4, "La 4f": 2, "the rest": 1}}, "ground_state": {"method": "r²SCAN", "program": "our DFT code", "energy_above_hull_meV_per_atom": 0, "magnetic_order": "none"}, "run_times": {"this_property": ["Our DFT code, r²SCAN single point with density of states (16 atoms, 192 k-points, 1,280-point k-mesh for the density of states): 50 s on 16 vCPUs (Intel Xeon)."]}}